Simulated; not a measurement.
{"formula": "CsRb2TlCl6", "space_group": "R-3", "property": "refractive index and optical absorption", "method": {"name": "r²SCAN+rVV10 by independent particles, moved to HSE06's gap, without excitons, local fields, phonons or spin–orbit coupling", "program": "dft", "known_error": "In our tests on 54 crystals with direct gaps over 1.2 eV, it missed the refractive index measured below the gap by 3% on average, while Abbe numbers were about a quarter too high, and absorption near the edge was often only half the measured."}, "notes": ["If p, d or f levels of Tl form a band edge, spin–orbit coupling mixes them, which can brighten a weak or forbidden transition, though not one that parity forbids.", "The onsets share the error of HSE06's gap. In our tests on 150 semiconductors to which it gave 1 to 4 eV, HSE06 missed the measured gap by 0.3 eV on average, and was up to about 1 eV too narrow in ionic ones.", "The remaining notes are on the crystal's structure and ground state.", "The gap of a halide in r²SCAN+rVV10 is typically 25 to 35% too narrow, by our tests."], "values": {"refractive_index_at_long_wavelengths": 1.67, "electronic_permittivity": 2.79, "refractive_index_at_589_nm": 1.71, "refractive_index_at_589_nm_by_polarisation": {"across c": 1.71, "along c": 1.7}, "birefringence_at_long_wavelengths": 0.009, "birefringence_at_589_nm": 0.009, "abbe_number": 24, "onset_of_direct_absorption_at_1_per_μm_eV": 4.09, "onset_above_band_gap_eV": 0.15, "onset_of_direct_absorption_at_10_per_μm_eV": 4.19, "direct_absorption_at_589_nm_per_μm": 0, "efficiency_of_an_ideal_solar_cell_0.5_μm_thick_by_direct_absorption_percent": 0.0}, "structure": {"cell": {"a": 8.252, "c": 18.078}, "sites": [["Cs", "3a", 0, 0, 0], ["Rb", "6c", 0, 0, 0.2712], ["Tl", "3b", 0, 0, 0.5], ["Cl", "18f", 0.0236, 0.2687, 0.583]], "relaxed_in": "r²SCAN+rVV10", "starting_structure": "a calculated one from the Alexandria database"}, "ground_state": {"method": "r²SCAN+rVV10", "program": "dft", "energy_above_hull_meV_per_atom": 57, "magnetic_order": "none"}, "notes_on_the_results": {"notes": ["Every transition is moved up by 0.80 eV, which makes the least direct gap 4.07 eV, as in HSE06. The band gap in HSE06 is 3.93 eV, and without phonons nothing is absorbed between the two.", "The transition across r²SCAN+rVV10's least direct gap, at Γ, is weak: its Kane energy 2|p|²/m is 0.63 eV, as a mean over polarisations (0.00 across c and 1.9 along c). That is summed over the 3 transitions within about 0.03 eV of the lowest. The first transition at that point whose mean Kane energy is 1 eV or more lies 0.08 eV higher.", "The polarisations' onsets lie close together: their spread, from where one reaches 1 per μm to where all do, is 0.03 eV.", "Up to 11 eV, the mean ε₂, smoothed by 0.1 eV, has peaks of 1.7 at 4.5 eV, 6.2 at 6.0 eV and 4.1 at 8.6 eV.", "The remaining notes are on the crystal's structure and ground state.", "The crystal's relaxation began in space group R3 with 10 atoms in the primitive cell, and ended within 0.03 Å of the higher symmetry of space group R-3."]}, "run_times": {"this_property": ["HSE06 single point with band energies (10 atoms, 16 k-points, bands at 3 k-points): 25 s on 16 vCPUs (Intel Xeon).", "r²SCAN+rVV10 single point with independent-particle optics (10 atoms, 4×4×4 k-mesh, 102 bands, k·p interpolation between the k-points): 44 s on 4 vCPUs (Intel Xeon).", "r²SCAN+rVV10 single point with independent-particle optics (10 atoms, 4×4×4 k-mesh, 1 k-point for the optics, 25 empty bands): 34 s on 4 vCPUs (Intel Xeon).", "Together these used 12 vCPU-minutes."]}}